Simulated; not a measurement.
{"formula": "TiSe2", "space_group": "P-3m1", "property": "relaxed structure and ground state", "method": {"name": "LDA", "program": "dft", "in_general": "The crystal is relaxed with density functional theory in a plane-wave PAW code, using LDA, the local density approximation, with spin. DFT starts from a learned potential's guess (PET-MAD or PET-OMat) where that lies near the starting structure, and from the starting structure too where the guess goes far. A few collinear magnetic orders are tried wherever a moment survives, and the relaxation keeps the starting symmetry unless such an order lowers it. All this is at 0 K, for perfectly ordered crystals, without zero-point energy, spin–orbit coupling, a Hubbard U or long-range dispersion forces.", "caveats": ["Its PAW files were made for PBE, and in tests two programs' LDA formation energies typically differed by 0.01 eV per atom, and by 0.02 in oxides."]}, "structure": {"cell": {"a": 3.439, "c": 5.798}, "sites": [["Ti", "1a", 0, 0, 0], ["Se", "2d", "1/3", "2/3", 0.2652]], "relaxed_in": "LDA", "starting_structure": "a measured one from the Crystallography Open Database", "before_relaxation": {"space_group": "P-3m1", "cell": {"a": 3.548, "c": 5.998}, "sites": [["Ti", "1a", 0, 0, 0], ["Se", "2d", "1/3", "2/3", 0.25]]}}, "values": {"volume_Å3_per_atom": 19.79, "density_g_per_cm3": 5.76, "formation_energy_eV_per_atom": -1.152, "band_gap_eV": 0.0, "magnetic_order": "none"}, "measured": ["Measured at an unlisted temperature: a = 3.548 Å and c = 5.998 Å (Angewandte Chemie (German Edition) 60, 68, 1948; COD 1537860). The relaxed volume is 9.2% smaller. In the measured cell, the relaxed fractional coordinates put every atom within 0.10 Å of its measured place."], "notes_on_the_results": {"notes": ["Relaxed TiSe₂: space group P-3m1, 3 atoms in the primitive cell, 19.79 Å³ per atom, 5.76 g/cm³", "Neighbours: Ti has 6 Se at 2.51 Å [TiSe₆ octahedron, angles 86 to 94°]. Se has 3 Ti at 2.51 Å. The shortest Ti–Ti distance is 3.44 Å.", "The strongest bonds, judged by their lengths, form layers, and the shortest contact between those is Se–Se at 3.37 Å.", "Formation energy: −1.152 eV per atom, from ω-Ti (space group P6/mmm; LDA puts this form 24 meV per atom lower than hcp Ti) and trigonal Se (space group P3_121).", "Magnetism: no moments. No lower state came from starting with parallel spins.", "Band gap (LDA): none, so it is a metal. The density of states at the Fermi level, averaged over about 0.1 eV, is 0.34 per eV per atom."]}, "run_times": {"this_calculation": ["LDA single point, 4 runs (3 atoms): from 2 s (196 k-points, spin-polarised) to 5 s (600 k-points, spin-polarised, light settings) on 4 vCPUs (AMD EPYC), summing to 12 s.", "LDA relaxation, 2 runs (3 atoms): 12 s (648 k-points, 9 steps) and 12 s (847 k-points, 5 steps) on 4 vCPUs (AMD EPYC).", "LDA relaxation (3 atoms, 4,356 k-points, 5 steps): 28 s on 16 vCPUs (AMD EPYC).", "LDA single point with band energies (3 atoms, 972 k-points, bands at 433 k-points): 7 s on 4 vCPUs (AMD EPYC).", "Together these used 10 vCPU-minutes."]}}